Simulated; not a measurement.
{"material": "Pbca HfO₂(010) on Fm-3m Cu(100)", "what": "A dielectric film's permittivity, and the inverse capacitance of its ideal interface, calculated in r²SCAN+rVV10", "check_against_measurements": "The interface capacitance from this method failed its check against measurements, so it is only an ideal, abrupt interface's and shouldn't be taken for a real device's. On six measured capacitors it did worse than guessing, being about 60 m²/F too low for two of amorphous Al₂O₃, for which sapphire stood in, and from 7 too low to 9 too high for the others. The permittivities were far better than guessing, but also missed the bars that were set beforehand: the static one through a few crystals with soft modes, and the electronic one narrowly.", "cell": {"method": "Both lattices are from r²SCAN+rVV10 in VASP, and the electrode is strained to fit the film. This is the pair's smallest fit, whose faces needn't be those that would grow. The learned potential PET-MAD, with D3's dispersion, relaxed 32 placings and chose the endings and how the two lie. r²SCAN+rVV10 in our DFT code then relaxed the stack to 0.01 eV/Å, within any symmetry that it nearly had, and with the electrode's last 3 Å held where that potential left it. The DFT runs have no spin. It wasn't searched for unstable modes, and nothing tests whether the two would react.", "film": {"bulk_lattice_lengths_A": [5.037, 9.968, 5.214], "atoms": 72, "thickness_between_outer_atoms_A": 29.2, "plane_at_the_interface_before_relaxing": "2 O"}, "electrode": {"bulk_lattice_lengths_A": [3.569, 3.569, 3.569], "atoms": 24, "thickness_between_outer_atoms_A": 8.8, "plane_at_the_interface_before_relaxing": "4 Cu", "strain_in_the_plane": "+3.3% and −0.2%"}, "shortest_distance_across": "1.92 Å, from the electrode's Cu to the film's O"}, "definitions": "The permittivity is along the film's normal. For a film of thickness t, 1/C per area is t/(ε ε₀) plus this one interface's inverse capacitance, and a capacitor's other interface adds its own. t counts from where the film would begin if all its atoms had the density of its middle, and each Å by which that plane is moved into the film adds 11.29/ε m²/F. A negative value only means that the film acts thinner than t. The added oxide thickness is the same quantity in Å of SiO₂. The electrode's imperfect screening is included. A small part of that, the Fermi level's rise within its bands, was worked out from its levels outside the program. Here t counts from 1.11 Å above the electrode's highest atom. Our DFT code's own output counts t from the input's dielectric_boundary, midway between the two sides, and lacks that small part, so it prints another value.", "with_relaxed_ions": {"method": "r²SCAN+rVV10, on 5×5 k-points with 0.15 eV of Gaussian smearing. A charged sheet over the film draws in 3×10¹² electrons per cm², and the values come from a straight line through the potential's change in the film. The ions relax in its field, at 0 K, with the film free along its normal and in shear but clamped in its plane. Constant forces cancel those that the first relaxation left.", "program": "Our DFT code (PAW, 500 eV)", "known_error": "The permittivity was a median of 4% from measurements at room temperature, on 39 crystals, but four of the five measured above 30 came out 18 to 110% too high. The inverse capacitance failed its check, and in trials on about 40 stacks a thicker film, a tighter relaxation or an electrode's finer k-mesh moved it by up to 0.8 m²/F, but for one that then fell into another structure.", "errors_from_the_lines_bend_and_any_leak_alone": {"permittivity": 0.04, "inverse_capacitance_m2_per_F": 0.01}, "static_permittivity": 22.6, "inverse_interface_capacitance_m2_per_F": -0.7, "added_oxide_thickness_A": -0.2}, "with_frozen_ions": {"method": "r²SCAN+rVV10, on 5×5 k-points with 0.15 eV of Gaussian smearing. A charged sheet over the film draws in 3×10¹² electrons per cm², and the values come from a straight line through the potential's change in the film. The ions are frozen.", "program": "Our DFT code (PAW, 500 eV)", "known_error": "The permittivity was 5% too high on average, against 36 measured crystals. This inverse capacitance wasn't compared with measurements. A k-mesh twice as fine moved it by up to 0.3 m²/F on ten electrodes. VASP repeated it within 0.5 on five of the six stacks that had a value in both codes.", "errors_from_the_lines_bend_and_any_leak_alone": {"permittivity": 0.001, "inverse_capacitance_m2_per_F": 0.007}, "electronic_permittivity": 4.88, "inverse_interface_capacitance_m2_per_F": -0.4, "added_oxide_thickness_A": -0.2}, "bulk_crystal": {"method": "The dielectric response of the film's bulk crystal in r²SCAN+rVV10, along the film's normal, at 0 K and in a fixed cell", "program": "our DFT code", "known_error": "Against measurements, the electronic value was 5% too high on average (41 crystals). The static one was a median of 5% off (43), but up to 60% too high where a mode is soft, and over three times too high in rutile.", "pressure_at_this_lattice_GPa": 1.1, "static_permittivity": 22.4, "electronic_permittivity": 4.88}, "structure": {"about": "As relaxed above. The first 72 atoms are the film's.", "cell_in_the_plane_A": [[5.037, 0.0], [0.0, 5.214]], "symbols": "O O Hf Hf O O O O Hf Hf O O O O Hf Hf O O O O Hf Hf O O O O Hf Hf O O O O Hf Hf O O O O Hf Hf O O O O Hf Hf O O O O Hf Hf O O O O Hf Hf O O O O Hf Hf O O O O Hf Hf O O Cu Cu Cu Cu Cu Cu Cu Cu Cu Cu Cu Cu Cu Cu Cu Cu Cu Cu Cu Cu Cu Cu Cu Cu", "positions_A": "4.60 4.54 45.45; 2.08 3.50 45.45; 3.75 3.05 44.47; 1.23 4.98 44.47; 2.53 1.30 43.65; 5.05 1.52 43.65; 2.60 4.03 43.04; 0.09 4.01 43.04; 1.32 2.49 42.21; 3.84 0.34 42.21; 0.69 0.76 41.27; 3.20 2.06 41.27; 3.23 4.69 40.45; 0.71 3.35 40.45; 3.85 2.91 39.52; 1.33 5.13 39.52; 5.07 1.35 38.60; 2.55 1.48 38.60; 0.06 4.08 38.13; 2.58 3.96 38.13; 1.28 2.53 37.21; 3.80 0.29 37.21; 1.91 0.76 36.27; 4.43 2.07 36.27; 4.43 4.68 35.46; 1.91 3.36 35.46; 3.80 2.90 34.52; 1.28 5.14 34.52; 2.58 1.35 33.60; 0.06 1.47 33.60; 2.55 4.08 33.14; 5.07 3.96 33.14; 1.33 2.54 32.22; 3.85 0.29 32.22; 0.70 0.76 31.28; 3.22 2.07 31.28; 3.22 4.68 30.46; 0.70 3.36 30.46; 3.85 2.90 29.53; 1.33 5.14 29.53; 5.07 1.35 28.61; 2.55 1.47 28.61; 0.06 4.08 28.14; 2.58 3.96 28.14; 1.28 2.54 27.22; 3.80 0.29 27.22; 1.91 0.76 26.28; 4.43 2.07 26.28; 4.43 4.68 25.47; 1.91 3.37 25.47; 3.80 2.90 24.53; 1.28 5.14 24.53; 2.58 1.36 23.61; 0.06 1.48 23.61; 2.55 4.08 23.14; 5.07 3.96 23.14; 1.33 2.53 22.22; 3.85 0.30 22.22; 0.71 0.75 21.30; 3.22 2.07 21.28; 3.22 4.67 20.47; 0.70 3.37 20.47; 3.85 2.91 19.52; 1.33 5.13 19.55; 0.08 1.38 18.68; 2.59 1.43 18.63; 0.04 4.12 18.12; 2.55 3.94 18.13; 1.26 2.49 17.27; 3.78 0.34 17.22; 1.99 0.87 16.24; 4.48 2.04 16.44; 0.78 0.66 6.00; 4.55 1.97 7.68; 0.77 0.67 9.42; 4.55 1.97 11.17; 0.78 0.64 12.87; 4.57 1.95 14.52; 3.30 0.66 6.00; 2.04 1.97 7.68; 3.30 0.67 9.42; 2.04 1.96 11.15; 3.28 0.64 12.89; 2.05 2.04 14.57; 0.78 3.27 6.00; 4.55 4.57 7.68; 0.78 3.26 9.42; 4.55 4.56 11.14; 0.80 3.29 12.88; 4.53 4.53 14.57; 3.30 3.27 6.00; 2.04 4.57 7.68; 3.29 3.26 9.42; 2.04 4.58 11.14; 3.27 3.29 12.88; 2.01 4.55 14.77"}, "run_times": ["structure search with the learned potential PET-MAD and D3 (96 atoms): 144 s on 16 vCPUs (AMD EPYC).", "r²SCAN+rVV10 relaxation of the stack in our DFT code (96 atoms): 1,041 s on 16 vCPUs (AMD EPYC).", "r²SCAN+rVV10 gating of the stack with frozen ions in our DFT code (96 atoms): 885 s on 16 vCPUs (AMD EPYC).", "r²SCAN+rVV10 gating of the stack with relaxed ions in our DFT code (96 atoms): 3,583 s on 32 vCPUs (AMD EPYC).", "r²SCAN+rVV10 dielectric response of the bulk crystal in our DFT code (24 atoms): 160 s on 16 vCPUs (AMD EPYC)."]}